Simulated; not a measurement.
{"formula": "TaNiSe3", "space_group": "P2_1/m", "property": "orbital make-up of the electronic states", "method": {"name": "r²SCAN+rVV10, with Löwdin's projections of the states", "program": "our DFT code", "known_error": "In our tests on 61 crystals, our DFT code and VASP agreed within 0.05 eV on a centre and 1 point on a share nine times in ten, but another choice of orbitals often changes a share by 10 to 60% of itself, and typically moves a centre by 0.1 eV, or by 0.3 for an early metal's d and 0.7 for a metal's p."}, "notes": ["Our DFT code projects the states on free atoms' orbitals, made orthogonal by Löwdin's method, and our own script averages over energy, so counts and shares are approximate.", "A shell's centre is the mean energy of the middle 80% of its filled states, over all its element's atoms, and its marks are the means around their 10% and 90% points. Its count includes its share of the bonds, so a formally empty shell has one too.", "Energies are from the Fermi level, and states are counted down to −12 eV, or −17 for Ta 5d and Se 4p. A shell may have gaps between its marks, so its centre is a mean and needn't be a level. Weight in a distant band can pull a mark far out, and the centre too.", "Densities of states are of both spins, and are converged to about 5%, except beside narrow peaks and in dips. Those at the Fermi level are averaged over about 0.1 eV, so beside a steep edge they take in its tail.", "The rest of the states lies in shells that aren't named, such as most elements' outer s, or in no orbital, as between the atoms. Most metals' empty p shells aren't projected on, so their neighbours' counts and shares take in part of that weight.", "These states are calculated without spin–orbit coupling, which would split Se 4p and Ta 5d."], "structure": {"cell": {"a": 6.042, "b": 3.467, "c": 10.364, "beta": 98.45}, "sites": [["Ni", "2e", 0.1775, 0.25, 0.2588], ["Ta", "2e", 0.5077, 0.25, 0.8093], ["Se", "2e", 0.2637, 0.25, 0.0431], ["Se", "2e", 0.6817, 0.25, 0.6093], ["Se", "2e", 0.7941, 0.25, 0.2701]], "relaxed_in": "r²SCAN+rVV10", "starting_structure": "a calculated one from the Alexandria database"}, "values": {"filled_shells": {"Ni 3d": {"electrons_per_atom": 8.8, "centre_eV": -1.92, "lower_mark_eV": -3.9, "upper_mark_eV": -0.6}, "Ta 5d": {"electrons_per_atom": 3.9, "centre_eV": null, "lower_mark_eV": null, "upper_mark_eV": -0.8}, "Se 4p": {"electrons_per_atom": 4.4, "centre_eV": -3.43, "lower_mark_eV": -5.6, "upper_mark_eV": -0.9}}, "states_at_the_fermi_level_per_eV_per_atom": 0.4, "mean_states_per_eV_per_atom_in_ranges_from_the_fermi_level": {"−1.5 to 0 eV": 0.88, "−0.3 to 0 eV": 0.51, "0 to 0.3 eV": 0.41, "0 to 1.5 eV": 0.29}, "shares_at_the_fermi_level_percent": {"Ni 3d": 41, "Se 4p": 40, "Ta 5d": 15, "the rest": 4}, "states_at_the_fermi_level_per_eV_per_atom_of_its_element": {"Ni 3d": 0.83, "Ta 5d": 0.29, "Se 4p": 0.27}}, "ground_state": {"method": "r²SCAN+rVV10", "program": "our DFT code", "energy_above_hull_meV_per_atom": 106, "magnetic_order": "none"}, "notes_on_the_results": {"notes": ["Part of Ta 5d lies far down, among the s bands, which pull its lower mark down to −9.0 eV, and can pull its centre too, which comes out at −3.31 eV, so neither is given as a value.", "Within 1.5 eV of the Fermi level the density of states, per eV and atom and averaged over about 0.1 eV, is highest (1.33) at the lower end of that range. Within 1.5 eV of the Fermi level it is lowest (0.14) at +0.65 eV."]}, "run_times": {"this_property": ["Our DFT code, r²SCAN+rVV10 single point with density of states (10 atoms, 240 k-points, 1,463-point k-mesh for the density of states): 59 s on 16 vCPUs (Intel Xeon)."]}}